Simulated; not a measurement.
{"property": "adsorption energy", "adsorbate": "AlMe3", "adsorbate_name": "trimethylaluminium", "adsorbate_formula": "C3H9Al", "surface": "bare Au(111)", "series": ["Adsorption of the methylaluminium chlorides on bare Au(111), changing the number of Cl", "Adsorption of compounds of Al on bare Au(111), changing the ligands", "Adsorption of the compounds MMe3 on bare Au(111), changing the central atom M", "Adsorption of AlMe3 on the close-packed faces of bare metals, changing the metal"], "definition": "The energy of the slab with one adsorbate, less those of the relaxed clean slab and the free adsorbate, so that a negative one means binding. It has no zero-point, thermal or spin–orbit term.", "method": "Plane-wave PAW DFT, with a dipole correction and Gaussian smearing of 0.2 eV, extrapolated to none. r²SCAN+rVV10 relaxed the slabs at a cutoff of 570 eV with a shifted 2×2 mesh, and their energies are single points with a shifted 4×4 mesh. rev-vdW-DF2 and vdW-DF2 each relaxed the lowest structure and its references again, with no search of its own (so a looser form may be lower in it) and with the slab scaled to its own lattice, at 510 eV (570 for vdW-DF2). The free adsorbate is in a box, at Γ with 0.01 eV of smearing, relaxed from a conformer that the learned potential OrbMol chose. The DFT code's cutoffs are the middle of a smooth edge, and its single points have its search for lower electronic states. The slab's runs have no spin.", "slab": "The slab was cut from the bulk crystal, with 4 atomic layers. The lowest 2 are held at the bulk's places. Its cell has 64 Au, and one adsorbate on one side, which is 0.86 per nm².", "search": "The learned potential PET-MAD with D3 and another learned potential proposed poses from 240 starts and 48 further moves. DFT took a few steps in 10 trials, and went on to relax 4. The search was for the whole molecule, and didn't look for its reactions, whose products may lie much lower. Starts were put in contact, so a barrier may lie between the gas and a structure here.", "known_errors": "Against 16 measured energies of NH₃ and small organic molecules on Cu, Ag, Au and Pt, r²SCAN+rVV10 failed our check. It missed them by 0.22 eV on average (31% of their mean), always binding too strongly, and changes between like cases by 0.22 eV (42%). The other methods' errors in the energies were 11% in rev-vdW-DF2, 34% in vdW-DF2 and 55% in RPBE (4 cases). None of those adsorbates had Al. Against the RPA on its own structures, on Cu, Ru, Mo and TiN, r²SCAN+rVV10 bound molecules more strongly by 0.42 eV on average (44%, in 38 cases), and atoms and radicals by 0.45 eV (12%, in 17). rev-vdW-DF2 did so by 21% and 13%. In 70 random cases, two searches that were at least as thorough as this one differed by over 0.05 eV in five (by up to 1.2 eV, or about 50%), and in a sixth only one of them found a minimum with the molecule whole. So a lower structure is missed in a few per cent or more. In 25 cases, 1.3 to 2 times the area moved the energy by 0.02 eV on average (1%), and 0.19 at most. On ten metallic faces two more held layers moved CO's and O's energies by 0.06 eV on average (2%), and by 0.13 at most.", "notes": ["The slab lacks the real face's herringbone reconstruction.", "The energies count from a single molecule, but its vapour can be largely dimers or larger clusters, from which it would bind less strongly."], "adsorption_energy_eV": {"r²SCAN+rVV10": -1.02, "rev-vdW-DF2": -0.77, "vdW-DF2": null}, "why_null": {"vdW-DF2": "It didn't keep this form in that functional. It is split into C2H6Al (bonded to the surface's Au) and CH3 (bonded to the surface's Au). Within the adsorbate 1 Al–C bond opened. Within the slab 12 Au–Au bonds opened and 4 Au–Au bonds formed."}, "agreement": "The 2 functionals agree on the sign. They span 0.25 eV, or 25% of r²SCAN+rVV10's value.", "the_same_from_half_of_Al2Me6_eV": {"r²SCAN+rVV10": -0.46, "rev-vdW-DF2": -0.33, "vdW-DF2": null}, "log10_of_the_desorption_rate_per_s": {"about": "Only an estimate, which takes the binding energy for the barrier. Its prefactor of 1e16 per second is assumed, and could be off by two or three powers of ten. Each 0.1 eV of error in the energy is about another, and r²SCAN+rVV10 mostly binds too strongly, so the true rate is probably higher, and may lie outside the range. A reaction may come first.", "150 °C": {"r²SCAN+rVV10": 4, "range_over_the_functionals": [4, 7]}, "300 °C": {"r²SCAN+rVV10": 7, "range_over_the_functionals": [7, 9]}}, "in_r²SCAN+rVV10": {"geometry": {"about": "A bond here is a distance within 0.4 Å of the sum of two covalent radii, or 0.3 Å with H.", "binding": "Its Al is bonded to 3 Au of the surface; 1 of its C is bonded to 1 Au of the surface.", "bonds_to_the_surface": {"adsorbate Al (which had bonds to 3 C) to surface Au": {"ang": [2.63, 2.72, 2.76], "bond_index_ICOBI": [0.27, 0.27, 0.24]}, "adsorbate C (which had bonds to 1 Al and 3 H) to surface Au": {"ang": [2.23], "bond_index_ICOBI": [0.33]}}, "height_of_its_lowest_Al_over_the_outermost_Au_ang": 2.15, "its_most_changed_bonds_free_and_adsorbed_ang": {"Al–C": [[1.953, 2.271], [1.953, 1.979], [1.953, 1.974]]}, "angles_free_and_adsorbed_deg": {"at its bonded Al": [[120.0, 120.0, 120.0], [98.8, 105.6, 114.7]]}, "largest_move_in_the_slab_but_for_H_ang": {"Au": 0.23}, "shortest_distance_to_its_periodic_images_ang": 6.39}, "parts_of_the_energy_eV": {"straining_the_slab": 0.15, "straining_the_adsorbate": 1.82, "between_its_periodic_images_without_the_slab": 0.0, "joining_the_two_in_those_shapes": -2.99}, "rVV10's_term_within_the_whole_eV": -0.55, "bader_charges_e": {"net_on_the_adsorbate's_atoms": 0.56, "at_its_closest_bonds_before_and_after": {"adsorbate C (which had bonds to 1 Al and 3 H)": [-0.75, -0.4], "adsorbate Al (which had bonds to 3 C)": [2.35, 2.32], "surface Au": [-0.03, -0.12]}}, "dipole_of_the_free_adsorbate_debye": 0.0, "work_function_clean_and_covered_eV": [5.26, 4.84], "d_band_centre_of_the_clean_site_from_the_fermi_level_eV": {"Au": -3.66}, "other_relaxed_structures": [{"binding": "Its Al is bonded to 3 Au of the surface, in a hollow with no atom of the next layer beneath it.", "closest_bonds": ["adsorbate Al (which had bonds to 3 C) to surface Au, 2.85 Å", "adsorbate Al (which had bonds to 3 C) to surface Au, 2.86 Å"], "energy_from_the_same_zero_eV": -0.98}, {"binding": "Its Al is bonded to 3 Au of the surface, in a hollow with an atom of the next layer beneath it.", "closest_bonds": ["adsorbate Al (which had bonds to 3 C) to surface Au, 2.85 Å", "adsorbate Al (which had bonds to 3 C) to surface Au, 2.87 Å"], "energy_from_the_same_zero_eV": -0.97}], "structure": {"about": "In Å, from the slab's nearest atom, with z along the outward normal.", "cell_ang": [[11.597, 0.0, 0.0], [-5.799, 10.044, 0.0], [0.0, 0.0, 28.0]], "adsorbate": ["Al 0.04 1.80 1.92", "C -1.62 2.32 2.85", "H -1.48 2.03 3.90", "H -2.54 1.84 2.50", "H -1.79 3.40 2.83", "C 1.70 2.33 2.85", "H 1.52 2.18 3.93", "H 1.96 3.38 2.72", "H 2.59 1.74 2.58", "C -0.12 -0.45 2.18", "H 0.41 0.07 3.00", "H -1.16 -0.60 2.46", "H 0.40 -1.41 2.14"], "nearest_atoms_of_the_slab": ["Au 0.00 0.00 0.00", "Au 1.45 2.61 -0.25", "Au -1.47 2.61 -0.24", "Au 1.48 -2.52 -0.27", "Au -1.50 -2.51 -0.27", "Au 2.94 0.03 -0.25", "Au -2.96 0.02 -0.26", "Au -4.36 2.55 -0.24", "Au 4.35 2.56 -0.24", "Au 2.90 5.07 -0.24", "Au -2.92 5.07 -0.23"]}}, "as_the_other_functionals_relaxed_it": {"rev-vdW-DF2": {"lattice_longer_by_percent": 0.8, "bond_from_its_Al_to_Au_ang": 2.66}}, "orbital_levels_from_the_vacuum_eV": {"about": "An empty level within 1.2 eV of the vacuum is left out.", "r²SCAN+rVV10": {"free_adsorbate": {"highest_filled": -6.51}}}, "runs_below": "They are those on the slab with its adsorbate, and any that ran out of memory. The references' had like inputs, and are left out with their warnings. The first steps were stopped after six on purpose, which the DFT code can call a failure.", "run_times": ["relaxations with a learned potential, and not DFT (77 atoms): 24 s on one shared H100.", "search for poses with the learned potential PET-MAD-S 1.6.0 and D3 (77 atoms): 721 s on 16 vCPUs (Intel Xeon).", "r²SCAN+rVV10 first steps from several poses in the DFT code, 3 runs (77 atoms): 788 to 1,639 s each on 8 vCPUs (AMD EPYC, Intel Xeon).", "r²SCAN+rVV10 relaxation, 4 runs (77 atoms): 159 to 326 s each on 8 vCPUs (AMD EPYC).", "r²SCAN+rVV10 single point, 3 runs (77 atoms): 413 to 832 s each on 16 vCPUs (AMD EPYC).", "rev-vdW-DF2 relaxation (77 atoms): 263 s on 8 vCPUs (AMD EPYC).", "rev-vdW-DF2 single point (77 atoms): 116 s on 16 vCPUs (AMD EPYC).", "vdW-DF2 relaxation (77 atoms): 1,272 s on 8 vCPUs (AMD EPYC).", "vdW-DF2 single point (77 atoms): 184 s on 16 vCPUs (AMD EPYC).", "run in the DFT code that needed more memory: 50 s on 8 vCPUs (AMD EPYC)."]}